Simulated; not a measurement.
{"formula": "Li2CuSiS4", "space_group": "Pmn2_1", "property": "relaxed structure and formation energy", "method": {"name": "r²SCAN", "program": "dft", "known_error": "On compounds other than oxides and halides in our tests, it missed measured formation enthalpies by 0.06 eV per atom and volumes by 1.6% on average. Its competing phases and elements may have used any of our builds. Put on one zero, their energies agreed within 0.13 meV per atom in nine of ten, but about one magnetic run in fifty ended in another state."}, "notes": ["A learned potential took the relaxation's first steps, and DFT finished it. No distortion of lower symmetry was looked for, except any that an order of spins or orbitals brings, so the crystal may be unstable against one.", "The hull is built from a list of measured and predicted phases of these elements, in the same method. Most of those were relaxed by a learned potential and then loosely by DFT, which in a few left the potential's cell as it was.", "In our tests the cohesive energies of 22 transition metals missed by 0.4 eV per atom on average, and a compound carries its elements' errors in proportion.", "A label such as S1 counts that element's sites, in the structure's order.", "The formation energy is relative to bcc Li, fcc Cu, diamond Si and orthorhombic S₈.", "Our list of phases has no other structure of this formula, so none was compared.", "Its gap is called direct or indirect in the zone of the magnetic cell, which is twice as large as the crystal's primitive cell and folds its bands.", "r²SCAN can choose the wrong magnetic order, or give one to a crystal that really has none."], "caution": "Some of these results are doubtful; see the notes after them.", "values": {"formation_energy_eV_per_atom": -0.916, "energy_above_hull_meV_per_atom": 69, "cohesive_energy_eV_per_atom": 3.86, "band_gap_eV": 0.16, "gap_is_direct": false, "least_direct_gap_eV": 0.2, "density_g_per_cm3": 2.55, "volume_Å3_per_atom": 19.05, "magnetic_order": "antiferromagnetic", "kind_of_order_is_decided_in_this_method": false, "net_moment_μB_per_formula_unit": 0.0, "dimensions_of_bonding": 3, "is_polar": true, "nearest_neighbours_Å": {"Si–S": 2.11, "Cu–S": 2.24, "Li–S": 2.36}, "neighbours": {"Li": "4 S (1 at 2.36, 2 at 2.43 and 1 at 2.47 Å) [LiS₄ tetrahedron, angles 103 to 113°]", "Cu": "4 S (1 at 2.24, 2 at 2.32 and 1 at 2.35 Å) [CuS₄ tetrahedron, angles 103 to 119°]", "Si": "4 S (1 at 2.11 and 3 at 2.14 Å) [SiS₄ tetrahedron]", "S1": "1 Si at 2.11 Å, 1 Cu at 2.35 Å and 2 Li at 2.36 Å", "S2": "1 Si at 2.14 Å, 1 Cu at 2.24 Å and 2 Li at 2.43 Å", "S3": "1 Si at 2.14 Å, 1 Cu at 2.32 Å and 2 Li at 2.43 and 2.47 Å"}, "shortest_distances_of_other_pairs_Å": {"Li–Si": 3.62, "Li–Cu": 3.65, "Li–Li": 3.66, "Cu–Si": 3.68}, "lowest_mixture_of_other_formulas": [{"formula": "Li4SiS4", "space_group": "P-42_1c", "share_of_atoms": 0.375, "formation_energy_eV_per_atom": -1.344, "structure_is_by_analogy": true}, {"formula": "Cu3SiS4", "space_group": "I-42m", "share_of_atoms": 0.333, "formation_energy_eV_per_atom": -0.536, "structure_is_from": "Alexandria"}, {"formula": "Li2SiS3", "space_group": "Cmc2_1", "share_of_atoms": 0.25, "formation_energy_eV_per_atom": -1.208, "structure_is_from": "the Materials Project"}, {"formula": "S", "share_of_atoms": 0.042}], "energy_above_that_mixture_meV_per_atom": 69}, "structure": {"cell": {"a": 7.488, "b": 6.461, "c": 6.299}, "sites": [["Li", "4b", 0.2556, 0.1695, 0], ["Cu", "2a", 0, 0.341, 0.496], ["Si", "2a", 0, 0.6441, 0.9905], ["S", "2a", 0, 0.3397, 0.8693], ["S", "2a", 0, 0.6475, 0.3298], ["S", "4b", 0.2331, 0.8056, 0.885]], "relaxed_in": "r²SCAN", "before_relaxation": {"source": "a calculated one from the Alexandria database", "space_group": "Pmn2_1", "cell": {"a": 7.179, "b": 6.905, "c": 6.225}, "sites": [["Li", "4b", 0.244, 0.1712, 0], ["Cu", "2a", 0, 0.3492, 0.4892], ["Si", "2a", 0, 0.666, 0.9963], ["S", "2a", 0, 0.3829, 0.8579], ["S", "2a", 0, 0.6518, 0.3404], ["S", "4b", 0.2397, 0.8279, 0.8921]]}}, "notes_on_the_results": {"notes": ["The lowest orders lie so close that the rougher and the final runs rank them differently, so the kind of order isn't decided.", "Through its 4 S, Li shares corners with 4 Li (Li–S–Li 98 to 109°), 4 Cu and 4 Si. Through its 4 S, Cu shares corners with 8 Li and 4 Si. Through its 4 S, Si shares corners with 8 Li and 4 Cu.", "Calculated moments can open a gap as narrow as this crystal's in one that is really a metal, as r²SCAN's do in TaSe₂, though a real gap may also be wider."]}, "run_times": {"relaxation_and_ground_state": ["The learned potential PET-MAD, first guess at the structure, which DFT may not use (16 atoms): 20 s on 4 vCPUs (AMD EPYC).", "r²SCAN single point, 2 runs (16 atoms): 19 s (120 k-points, light settings) and 34 s (36 k-points, spin-polarised) on 4 vCPUs (Intel Xeon).", "r²SCAN single point, 17 runs (spin-polarised): from 10 s (16 atoms, 108 k-points, light settings) to 81 s (32 atoms, 144 k-points) on 16 vCPUs, summing to 6.8 min.", "r²SCAN relaxation, 2 runs (spin-polarised): 34 s (32 atoms, 32 k-points, 5 steps) and 75 s (16 atoms, 128 k-points, 13 steps) on 16 vCPUs (Intel Xeon).", "r²SCAN single point with band energies, 2 runs (32 atoms, 144 k-points, spin-polarised): 71 s (bands at 15 k-points) and 2.5 min (bands at 101 k-points) on 16 vCPUs (Intel Xeon).", "Together these used 3.3 vCPU-hours."]}}